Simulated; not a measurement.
{"formula": "CaAg3Zn", "space_group": "I4mm", "property": "relaxed structure and formation energy", "method": {"name": "r²SCAN", "program": "dft", "known_error": "On alloys and other crystals with few anions or none in our tests, it missed measured formation enthalpies by 0.05 eV per atom and volumes by 1.5% on average. Its competing phases and elements may have used any of our builds. Put on one zero, their energies agreed within 0.13 meV per atom in nine of ten, but about one magnetic run in fifty ended in another state."}, "notes": ["A learned potential took the relaxation's first steps, and DFT finished it. No distortion of lower symmetry was looked for, except any that an order of spins or orbitals brings, so the crystal may be unstable against one.", "The hull is built from a list of measured and predicted phases of these elements, in the same method. Most of those were relaxed by a learned potential and then loosely by DFT, which in a few left the potential's cell as it was.", "In our tests the cohesive energies of 22 transition metals missed by 0.4 eV per atom on average, and a compound carries its elements' errors in proportion.", "The states at the Fermi level are averaged over about 0.1 eV.", "A label such as Ag1 counts that element's sites, in the structure's order.", "The formation energy is relative to fcc Ca, fcc Ag and hcp Zn.", "Our list of phases has no other structure of this formula, so none was compared."], "structure": {"cell": {"a": 4.176, "c": 11.923}, "sites": [["Ca", "2a", 0, 0, 0], ["Ag", "2a", 0, 0, 0.3976], ["Ag", "4b", 0, 0.5, 0.2418], ["Zn", "2a", 0, 0, 0.6091]], "relaxed_in": "r²SCAN", "before_relaxation": {"source": "a calculated one from the Alexandria database", "space_group": "I4mm", "cell": {"a": 4.186, "c": 12.234}, "sites": [["Ca", "2a", 0, 0, 0], ["Ag", "2a", 0, 0, 0.399], ["Ag", "4b", 0, 0.5, 0.2422], ["Zn", "2a", 0, 0, 0.6079]]}}, "values": {"formation_energy_eV_per_atom": -0.161, "energy_above_hull_meV_per_atom": 65, "cohesive_energy_eV_per_atom": 2.59, "band_gap_eV": 0.0, "states_at_fermi_level_per_eV_per_atom": 0.39, "unenhanced_sommerfeld_coefficient_mJ_per_K2_per_mol_of_atoms": 0.91, "density_g_per_cm3": 6.85, "volume_Å3_per_atom": 20.79, "magnetic_order": "none", "dimensions_of_bonding": 3, "is_polar": true, "nearest_neighbours_Å": {"Ag–Zn": 2.52, "Ca–Ag": 3.2}, "neighbours": {"Ca": "12 Ag (4 at 3.20, 4 at 3.56 and 4 at 3.72 Å) and 4 Zn at 3.23 Å", "Ag1": "1 Zn at 2.52 Å, 4 Ag at 2.79 Å and 4 Ca at 3.20 Å", "Ag2": "2 Zn at 2.62 Å, 6 Ag (2 at 2.79 and 4 at 2.95 Å) and 4 Ca (2 at 3.56 and 2 at 3.72 Å)", "Zn": "5 Ag (1 at 2.52 and 4 at 2.62 Å) and 4 Ca at 3.23 Å"}, "lowest_mixture_of_other_formulas": [{"formula": "Ca2Ag7", "space_group": "Cmcm", "share_of_atoms": 0.6, "formation_energy_eV_per_atom": -0.218, "structure_is_from": "the Materials Project"}, {"formula": "CaAg2Zn3", "space_group": "P6/mmm", "share_of_atoms": 0.4, "formation_energy_eV_per_atom": -0.238, "structure_is_from": "Alexandria"}], "energy_above_that_mixture_meV_per_atom": 65}, "notes_on_the_results": {"notes": ["No lower state came from starting with parallel spins."]}, "run_times": {"relaxation_and_ground_state": ["The learned potential PET-MAD, first guess at the structure, which DFT may not use (5 atoms): 10 s on 4 vCPUs (AMD EPYC).", "r²SCAN single point, 5 runs (5 atoms): from 11 s (288 k-points, light settings) to 21 s (864 k-points) on 4 vCPUs (Intel Xeon), summing to 77 s.", "r²SCAN relaxation (5 atoms, 400 k-points, 5 steps): 27 s on 4 vCPUs (Intel Xeon).", "r²SCAN single point with band energies (5 atoms, 512 k-points, bands at 184 k-points): 36 s on 4 vCPUs (Intel Xeon).", "Together these used 10 vCPU-minutes."]}}